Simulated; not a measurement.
{"material": "amorphous Si₀.₈Er₀.₂O₁.₉ on GaN", "family": "amorphous insulators on GaN and silicon carbide", "design": {"channel": "GaN", "host": "Si", "guest": "Er", "share": 0.2, "nitrogen": 0}, "what": "one periodic stack of amorphous Si₀.₈Er₀.₂O₁.₉ and GaN(0001), with two interfaces", "formula": "Er8Ga120H18N120O85Si32", "method": "Quenched from the melt with the learned potential PET-MAD, and partly relaxed in r²SCAN (our DFT code) with the channel's inner planes held. The barriers use this stack's line-up, HSE06 edges for the channel, and dielectric-dependent PBE0 edges for the vibrating glass. The channel is two mirrored halves, whose backs are capped with hydrogen and face each other across a gap.", "check_against_measurements": {"summary": "Barriers for holes were compared with 18 photoemission values from three groups, mostly of simple oxides on GaN. A change of insulator within one group's values was 0.63 eV off, against 1.03 eV for predicting no change, but among the metal oxides alone it was hardly better than predicting no change. Barriers for electrons failed the same check (1.6 eV off, no better than no change), and oxynitrides, the interface's own dipole and the other properties are unchecked.", "properties": {"barrier for holes": {"bar": "missed, with an error in a change of 0.63 eV, where 0.5 was allowed and predicting no change gives 1.03", "least_change_taken_as_resolved": "0.65 eV"}}, "failed": {"barrier for electrons": "an error in a change of 1.63 eV, against a bar of 0.50 and 1.60 for predicting no change"}}, "known_limit": "Against 12 measured cases on GaN and SiC, ten of this method's conduction edges were within about 0.8 eV, as often high as low. MgO's was about 3 eV too low, and that of an oxide of Al and Ti 1.5 eV too high. So a change in the barrier for electrons between insulators was no better than predicting none. Where our DFT code holds a lanthanide's 4f shell in the core, it uses pslibrary's PAW files with an added f projector. That projector was set by agreement with VASP, so a repeat in VASP isn't wholly independent.", "caveats": ["The learned potential treated Er as Y. DFT has Er with its 4f shell in the core, so the edges leave out any 4f levels.", "By our own rule, a cell is partly crystallised if its cations' strongest Bragg peak is over half a perfect crystal's. Glassy ones have 0.15 to 0.4 of it, and some lie between.", "The hybrid's gaps of these glasses can miss those of real films by about 2 eV either way. Silica's is 9.9 eV against a measured 8.9 (Afanas'ev and Stesmans, 2000), and MgO's barriers on GaN are 2.3 eV for holes and 0.1 for electrons, against a measured 1.2 and 2.8 (Supardan and colleagues, 2019)."], "against_photoemission": "This very pair wasn't compared. In the check's SiO₂ on GaN, the barrier for holes is within 0.1 eV of the median of 2 series of measurements (whose values span 1.2 eV). This design may miss by another amount.", "quench_ps": 13.8, "partly_crystallised": false, "strongest_bragg_peak_of_the_cations": 0.237, "barriers_ev": {"electrons": 4.153, "holes": 1.069}, "r2scan_gap_at_one_k_point_ev": 1.608, "largest_force_left_ev_angstrom": 1.075, "structure_from_learned_potential": {"lattice_angstrom": [[9.567, 5.524, 0.0], [-9.567, 5.524, 0.0], [0.0, 0.0, 47.355]], "sites_fractional": [["Ga", 0.9994, 0.4941, 0.5948], ["Ga", 0.166, 0.8302, 0.5884], ["Ga", 0.0027, 0.0008, 0.5929], ["Ga", 0.17, 0.3395, 0.5909], ["Ga", 0.3292, 0.6607, 0.5916], ["Ga", 0.3341, 0.1699, 0.5858], ["Ga", 0.5011, 0.5061, 0.5951], ["Ga", 0.6682, 0.8407, 0.5923], ["Ga", 0.4964, 0.9926, 0.5915], ["Ga", 0.6688, 0.3351, 0.5953], ["Ga", 0.8401, 0.6704, 0.5906], ["Ga", 0.8417, 0.167, 0.593], ["N", 0.1609, 0.6614, 0.5782], ["N", 0.335, 0.0017, 0.5789], ["N", 0.1673, 0.1686, 0.5788], ["N", 0.3388, 0.5023, 0.5779], ["N", 0.4964, 0.8293, 0.578], ["N", 0.503, 0.3371, 0.5804], ["N", 0.6706, 0.6714, 0.5807], ["N", 0.8386, 0.0001, 0.5784], ["N", 0.6662, 0.1645, 0.5816], ["N", 0.8333, 0.4976, 0.58], ["N", 0.0042, 0.8373, 0.5768], ["N", 0.001, 0.3354, 0.5772], ["Ga", 0.165, 0.6639, 0.5373], ["Ga", 0.334, 0.9993, 0.5363], ["Ga", 0.1645, 0.1668, 0.5369], ["Ga", 0.3344, 0.5005, 0.5374], ["Ga", 0.4995, 0.8321, 0.5372], ["Ga", 0.5029, 0.3366, 0.5377], ["Ga", 0.6669, 0.6675, 0.5384], ["Ga", 0.8342, 0.0002, 0.5376], ["Ga", 0.6678, 0.1672, 0.5387], ["Ga", 0.8344, 0.4993, 0.5383], ["Ga", 0.9999, 0.8341, 0.5365], ["Ga", 0.9998, 0.3342, 0.5373], ["N", 0.0, 0.5, 0.5241], ["N", 0.1667, 0.8333, 0.5241], ["N", 0.0, 0.0, 0.5241], ["N", 0.1667, 0.3333, 0.5241], ["N", 0.3333, 0.6667, 0.5241], ["N", 0.3333, 0.1667, 0.5241], ["N", 0.5, 0.5, 0.5241], ["N", 0.6667, 0.8333, 0.5241], ["N", 0.5, 0.0, 0.5241], ["N", 0.6667, 0.3333, 0.5241], ["N", 0.8333, 0.6667, 0.5241], ["N", 0.8333, 0.1667, 0.5241], ["Ga", 0.0, 0.5, 0.4828], ["Ga", 0.1667, 0.8333, 0.4828], ["Ga", 0.0, 0.0, 0.4828], ["Ga", 0.1667, 0.3333, 0.4828], ["Ga", 0.3333, 0.6667, 0.4828], ["Ga", 0.3333, 0.1667, 0.4828], ["Ga", 0.5, 0.5, 0.4828], ["Ga", 0.6667, 0.8333, 0.4828], ["Ga", 0.5, 0.0, 0.4828], ["Ga", 0.6667, 0.3333, 0.4828], ["Ga", 0.8333, 0.6667, 0.4828], ["Ga", 0.8333, 0.1667, 0.4828], ["N", 0.1667, 0.6667, 0.4693], ["N", 0.3333, 1.0, 0.4693], ["N", 0.1667, 0.1667, 0.4693], ["N", 0.3333, 0.5, 0.4693], ["N", 0.5, 0.8333, 0.4693], ["N", 0.5, 0.3333, 0.4693], ["N", 0.6667, 0.6667, 0.4693], ["N", 0.8333, 1.0, 0.4693], ["N", 0.6667, 0.1667, 0.4693], ["N", 0.8333, 0.5, 0.4693], ["N", 0.0, 0.8333, 0.4693], ["N", 1.0, 0.3333, 0.4693], ["Ga", 0.1667, 0.6667, 0.428], ["Ga", 0.3333, 1.0, 0.428], ["Ga", 0.1667, 0.1667, 0.428], ["Ga", 0.3333, 0.5, 0.428], ["Ga", 0.5, 0.8333, 0.428], ["Ga", 0.5, 0.3333, 0.428], ["Ga", 0.6667, 0.6667, 0.428], ["Ga", 0.8333, 1.0, 0.428], ["Ga", 0.6667, 0.1667, 0.428], ["Ga", 0.8333, 0.5, 0.428], ["Ga", 0.0, 0.8333, 0.428], ["Ga", 1.0, 0.3333, 0.428], ["N", 0.0, 0.5, 0.4144], ["N", 0.1667, 0.8333, 0.4144], ["N", 0.0, 0.0, 0.4144], ["N", 0.1667, 0.3333, 0.4144], ["N", 0.3333, 0.6667, 0.4144], ["N", 0.3333, 0.1667, 0.4144], ["N", 0.5, 0.5, 0.4144], ["N", 0.6667, 0.8333, 0.4144], ["N", 0.5, 0.0, 0.4144], ["N", 0.6667, 0.3333, 0.4144], ["N", 0.8333, 0.6667, 0.4144], ["N", 0.8333, 0.1667, 0.4144], ["Ga", 0.0, 0.5, 0.3731], ["Ga", 0.1667, 0.8333, 0.3731], ["Ga", 0.0, 0.0, 0.3731], ["Ga", 0.1667, 0.3333, 0.3731], ["Ga", 0.3333, 0.6667, 0.3731], ["Ga", 0.3333, 0.1667, 0.3731], ["Ga", 0.5, 0.5, 0.3731], ["Ga", 0.6667, 0.8333, 0.3731], ["Ga", 0.5, 0.0, 0.3731], ["Ga", 0.6667, 0.3333, 0.3731], ["Ga", 0.8333, 0.6667, 0.3731], ["Ga", 0.8333, 0.1667, 0.3731], ["N", 0.1667, 0.6667, 0.3596], ["N", 0.3333, 1.0, 0.3596], ["N", 0.1667, 0.1667, 0.3596], ["N", 0.3333, 0.5, 0.3596], ["N", 0.5, 0.8333, 0.3596], ["N", 0.5, 0.3333, 0.3596], ["N", 0.6667, 0.6667, 0.3596], ["N", 0.8333, 1.0, 0.3596], ["N", 0.6667, 0.1667, 0.3596], ["N", 0.8333, 0.5, 0.3596], ["N", 0.0, 0.8333, 0.3596], ["N", 1.0, 0.3333, 0.3596], ["H", 0.3333, 1.0, 0.3381], ["H", 0.1667, 0.1667, 0.3381], ["H", 0.3333, 0.5, 0.3381], ["H", 0.5, 0.8333, 0.3381], ["H", 0.6667, 0.6667, 0.3381], ["H", 0.6667, 0.1667, 0.3381], ["H", 0.8333, 0.5, 0.3381], ["H", 0.0, 0.8333, 0.3381], ["H", 1.0, 0.3333, 0.3381], ["Ga", 0.0028, 0.5019, 0.9989], ["Ga", 0.1725, 0.8385, 0.9978], ["Ga", 0.0018, 0.0037, 0.0015], ["Ga", 0.1655, 0.333, 0.0035], ["Ga", 0.3352, 0.6653, 1.0], ["Ga", 0.333, 0.1682, 0.9988], ["Ga", 0.5014, 0.5, 0.0058], ["Ga", 0.6695, 0.8371, 0.0003], ["Ga", 0.499, 0.9982, 0.9997], ["Ga", 0.6823, 0.3373, 0.9983], ["Ga", 0.8375, 0.6698, 0.9993], ["Ga", 0.8291, 0.1633, 0.0016], ["N", 0.1704, 0.671, 0.0129], ["N", 0.3353, 0.0053, 0.0132], ["N", 0.1697, 0.1689, 0.0149], ["N", 0.3345, 0.4974, 0.0153], ["N", 0.5014, 0.8313, 0.0133], ["N", 0.5077, 0.334, 0.0109], ["N", 0.6678, 0.6678, 0.0136], ["N", 0.8344, 0.0, 0.0146], ["N", 0.6631, 0.1652, 0.014], ["N", 0.8403, 0.5071, 0.0135], ["N", 0.0044, 0.8369, 0.0124], ["N", 0.9973, 0.332, 0.0139], ["Ga", 0.1669, 0.6677, 0.0542], ["Ga", 0.3333, 0.0001, 0.0543], ["Ga", 0.1673, 0.1665, 0.0556], ["Ga", 0.3328, 0.5003, 0.0563], ["Ga", 0.5001, 0.8332, 0.0546], ["Ga", 0.5012, 0.3314, 0.0546], ["Ga", 0.6685, 0.6684, 0.0554], ["Ga", 0.8336, 0.0002, 0.0554], ["Ga", 0.6655, 0.1662, 0.0549], ["Ga", 0.8347, 0.5011, 0.0545], ["Ga", 0.0015, 0.8337, 0.0542], ["Ga", 0.9989, 0.3335, 0.0552], ["N", 0.0, 0.5, 0.0684], ["N", 0.1667, 0.8333, 0.0684], ["N", 0.0, 0.0, 0.0684], ["N", 0.1667, 0.3333, 0.0684], ["N", 0.3333, 0.6667, 0.0684], ["N", 0.3333, 0.1667, 0.0684], ["N", 0.5, 0.5, 0.0684], ["N", 0.6667, 0.8333, 0.0684], ["N", 0.5, 0.0, 0.0684], ["N", 0.6667, 0.3333, 0.0684], ["N", 0.8333, 0.6667, 0.0684], ["N", 0.8333, 0.1667, 0.0684], ["Ga", 0.0, 0.5, 0.1097], ["Ga", 0.1667, 0.8333, 0.1097], ["Ga", 0.0, 0.0, 0.1097], ["Ga", 0.1667, 0.3333, 0.1097], ["Ga", 0.3333, 0.6667, 0.1097], ["Ga", 0.3333, 0.1667, 0.1097], ["Ga", 0.5, 0.5, 0.1097], ["Ga", 0.6667, 0.8333, 0.1097], ["Ga", 0.5, 0.0, 0.1097], ["Ga", 0.6667, 0.3333, 0.1097], ["Ga", 0.8333, 0.6667, 0.1097], ["Ga", 0.8333, 0.1667, 0.1097], ["N", 0.1667, 0.6667, 0.1232], ["N", 0.3333, 1.0, 0.1232], ["N", 0.1667, 0.1667, 0.1232], ["N", 0.3333, 0.5, 0.1232], ["N", 0.5, 0.8333, 0.1232], ["N", 0.5, 0.3333, 0.1232], ["N", 0.6667, 0.6667, 0.1232], ["N", 0.8333, 1.0, 0.1232], ["N", 0.6667, 0.1667, 0.1232], ["N", 0.8333, 0.5, 0.1232], ["N", 0.0, 0.8333, 0.1232], ["N", 1.0, 0.3333, 0.1232], ["Ga", 0.1667, 0.6667, 0.1645], ["Ga", 0.3333, 1.0, 0.1645], ["Ga", 0.1667, 0.1667, 0.1645], ["Ga", 0.3333, 0.5, 0.1645], ["Ga", 0.5, 0.8333, 0.1645], ["Ga", 0.5, 0.3333, 0.1645], ["Ga", 0.6667, 0.6667, 0.1645], ["Ga", 0.8333, 1.0, 0.1645], ["Ga", 0.6667, 0.1667, 0.1645], ["Ga", 0.8333, 0.5, 0.1645], ["Ga", 0.0, 0.8333, 0.1645], ["Ga", 1.0, 0.3333, 0.1645], ["N", 0.0, 0.5, 0.1781], ["N", 0.1667, 0.8333, 0.1781], ["N", 0.0, 0.0, 0.1781], ["N", 0.1667, 0.3333, 0.1781], ["N", 0.3333, 0.6667, 0.1781], ["N", 0.3333, 0.1667, 0.1781], ["N", 0.5, 0.5, 0.1781], ["N", 0.6667, 0.8333, 0.1781], ["N", 0.5, 0.0, 0.1781], ["N", 0.6667, 0.3333, 0.1781], ["N", 0.8333, 0.6667, 0.1781], ["N", 0.8333, 0.1667, 0.1781], ["Ga", 0.0, 0.5, 0.2194], ["Ga", 0.1667, 0.8333, 0.2194], ["Ga", 0.0, 0.0, 0.2194], ["Ga", 0.1667, 0.3333, 0.2194], ["Ga", 0.3333, 0.6667, 0.2194], ["Ga", 0.3333, 0.1667, 0.2194], ["Ga", 0.5, 0.5, 0.2194], ["Ga", 0.6667, 0.8333, 0.2194], ["Ga", 0.5, 0.0, 0.2194], ["Ga", 0.6667, 0.3333, 0.2194], ["Ga", 0.8333, 0.6667, 0.2194], ["Ga", 0.8333, 0.1667, 0.2194], ["N", 0.1667, 0.6667, 0.2329], ["N", 0.3333, 1.0, 0.2329], ["N", 0.1667, 0.1667, 0.2329], ["N", 0.3333, 0.5, 0.2329], ["N", 0.5, 0.8333, 0.2329], ["N", 0.5, 0.3333, 0.2329], ["N", 0.6667, 0.6667, 0.2329], ["N", 0.8333, 1.0, 0.2329], ["N", 0.6667, 0.1667, 0.2329], ["N", 0.8333, 0.5, 0.2329], ["N", 0.0, 0.8333, 0.2329], ["N", 1.0, 0.3333, 0.2329], ["H", 0.3333, 1.0, 0.2544], ["H", 0.1667, 0.1667, 0.2544], ["H", 0.3333, 0.5, 0.2544], ["H", 0.5, 0.8333, 0.2544], ["H", 0.6667, 0.6667, 0.2544], ["H", 0.6667, 0.1667, 0.2544], ["H", 0.8333, 0.5, 0.2544], ["H", 0.0, 0.8333, 0.2544], ["H", 1.0, 0.3333, 0.2544], ["O", 0.1814, 0.8365, 0.6304], ["Si", 0.3709, 0.2469, 0.689], ["O", 0.0078, 0.8199, 0.82], ["O", 0.8777, 0.9504, 0.7957], ["O", 0.7066, 0.8454, 0.962], ["O", 0.6589, 0.4418, 0.7961], ["Er", 0.2514, 0.8875, 0.7918], ["O", 0.7871, 0.8148, 0.9156], ["O", 0.7879, 0.1333, 0.9636], ["O", 0.6971, 0.8384, 0.8647], ["Er", 0.8633, 0.0438, 0.9298], ["Si", 0.1643, 0.1863, 0.9494], ["O", 0.473, 0.9598, 0.9622], ["O", 0.1759, 0.215, 0.8015], ["O", 0.5473, 0.6048, 0.8056], ["Si", 0.551, 0.7986, 0.698], ["Si", 0.5335, 0.5528, 0.6651], ["O", 0.4613, 0.1914, 0.67], ["Er", 0.4282, 0.7013, 0.7902], ["O", 0.2496, 0.7141, 0.7597], ["Si", 0.3041, 0.6546, 0.9016], ["O", 0.3749, 0.2107, 0.7224], ["O", 0.0072, 0.6238, 0.8511], ["O", 0.2758, 0.4975, 0.7634], ["O", 0.0819, 0.9089, 0.7711], ["O", 0.282, 0.7796, 0.6777], ["O", 0.4898, 0.5227, 0.6322], ["O", 0.8584, 0.0216, 0.7449], ["O", 0.9383, 0.8479, 0.722], ["O", 0.6229, 0.8284, 0.7698], ["Si", 0.79, 0.2579, 0.9428], ["O", 0.4711, 0.9141, 0.8059], ["O", 0.6666, 0.3672, 0.6338], ["O", 0.4348, 0.7949, 0.7193], ["O", 0.905, 0.1811, 0.6286], ["O", 0.0941, 0.44, 0.8519], ["O", 0.0501, 0.4966, 0.9622], ["Si", 0.1436, 0.6023, 0.8459], ["O", 0.3954, 0.3798, 0.9044], ["Si", 0.3383, 0.9009, 0.9419], ["Si", 0.927, 0.7078, 0.8446], ["O", 0.1785, 0.5758, 0.7159], ["O", 0.9176, 0.2749, 0.9228], ["O", 0.6245, 0.2551, 0.7407], ["Er", 0.0683, 0.2874, 0.8806], ["O", 0.5926, 0.982, 0.8906], ["Si", 0.1689, 0.5469, 0.7509], ["O", 0.9153, 0.6005, 0.7101], ["O", 0.1936, 0.2003, 0.8574], ["O", 0.2909, 0.6642, 0.6287], ["Si", 0.0365, 0.8409, 0.6416], ["Si", 0.2522, 0.181, 0.8261], ["O", 0.9839, 0.4514, 0.6341], ["Si", 0.7111, 0.9923, 0.8676], ["Si", 0.5417, 0.093, 0.8999], ["Si", 0.8571, 0.9349, 0.7175], ["O", 0.6515, 0.192, 0.9234], ["O", 0.5843, 0.1876, 0.809], ["Si", 0.5263, 0.2932, 0.8038], ["O", 0.199, 0.8661, 0.9595], ["Er", 0.8329, 0.3899, 0.7306], ["O", 0.1221, 0.2522, 0.7244], ["O", 0.2517, 0.6846, 0.8728], ["Si", 0.2693, 0.7463, 0.7141], ["Si", 0.5048, 0.5407, 0.9067], ["O", 0.6916, 0.057, 0.8392], ["Si", 0.6868, 0.597, 0.8043], ["Si", 0.6054, 0.9787, 0.6473], ["Si", 0.4612, 0.1716, 0.7472], ["Si", 0.0144, 0.7697, 0.7095], ["Si", 0.0254, 0.3266, 0.6423], ["O", 0.9117, 0.6981, 0.6271], ["O", 0.1666, 0.3333, 0.9616], ["O", 0.0195, 0.0586, 0.9636], ["O", 0.5723, 0.5844, 0.9391], ["O", 0.4435, 0.6437, 0.8988], ["O", 0.3248, 0.6016, 0.964], ["O", 0.0446, 0.9786, 0.6297], ["O", 0.3024, 0.1898, 0.9608], ["O", 0.4902, 0.6645, 0.6774], ["O", 0.8255, 0.6855, 0.9613], ["Er", 0.2453, 0.2863, 0.7607], ["O", 0.5916, 0.9383, 0.6794], ["O", 0.6592, 0.1429, 0.6455], ["O", 0.6705, 0.9098, 0.6276], ["O", 0.5153, 0.1767, 0.876], ["O", 0.4445, 0.4123, 0.6843], ["O", 0.0404, 0.3027, 0.6756], ["O", 0.0196, 0.7973, 0.6742], ["O", 0.6407, 0.5927, 0.8865], ["O", 0.1217, 0.1648, 0.9166], ["O", 0.2234, 0.6753, 0.8172], ["O", 0.1736, 0.3658, 0.6282], ["Si", 0.768, 0.9667, 0.7745], ["O", 0.9124, 0.7835, 0.8734], ["Si", 0.0799, 0.1976, 0.6932], ["O", 0.3154, 0.7654, 0.9246], ["Si", 0.7586, 0.7542, 0.8819], ["O", 0.7385, 0.3385, 0.6845], ["O", 0.172, 0.8202, 0.719], ["O", 0.4452, 0.9312, 0.6326], ["O", 0.1898, 0.4955, 0.9153], ["O", 0.8637, 0.0857, 0.8824], ["Si", 0.7215, 0.7234, 0.9454], ["Er", 0.3302, 0.179, 0.8875], ["Er", 0.8454, 0.5472, 0.6645], ["O", 0.7641, 0.6219, 0.8354], ["O", 0.3822, 0.0178, 0.916], ["O", 0.3867, 0.014, 0.7562], ["O", 0.0066, 0.4444, 0.7572], ["O", 0.8108, 0.6992, 0.7822], ["O", 0.2082, 0.1779, 0.6793], ["O", 0.7366, 0.0882, 0.7861], ["Si", 0.6242, 0.2543, 0.6603], ["O", 0.4313, 0.2543, 0.7741], ["O", 0.7703, 0.3615, 0.964], ["Si", 0.1791, 0.4878, 0.9499], ["O", 0.6954, 0.6043, 0.6693], ["Si", 0.6153, 0.0588, 0.8094], ["Si", 0.2966, 0.792, 0.6449], ["Si", 0.9473, 0.8517, 0.7903], ["O", 0.6957, 0.8229, 0.7106], ["O", 0.2621, 0.0411, 0.8246], ["O", 0.4254, 0.3016, 0.8278], ["O", 0.9369, 0.044, 0.6919]]}, "structure_after_r2scan": {"lattice_angstrom": [[9.567, 5.524, 0.0], [-9.567, 5.524, 0.0], [0.0, 0.0, 47.355]], "sites_fractional": [["Ga", 0.9984, 0.4943, 0.5955], ["Ga", 0.1629, 0.8292, 0.5906], ["Ga", 0.0012, 0.9987, 0.5943], ["Ga", 0.1685, 0.3391, 0.5915], ["Ga", 0.328, 0.6617, 0.5917], ["Ga", 0.3331, 0.1693, 0.5868], ["Ga", 0.499, 0.5041, 0.5956], ["Ga", 0.6673, 0.8422, 0.5932], ["Ga", 0.4959, 0.9929, 0.5923], ["Ga", 0.6682, 0.3359, 0.5964], ["Ga", 0.8388, 0.6695, 0.5928], ["Ga", 0.8409, 0.1669, 0.5937], ["N", 0.1592, 0.6626, 0.5785], ["N", 0.3328, 0.0001, 0.5796], ["N", 0.1657, 0.1672, 0.5794], ["N", 0.3377, 0.5025, 0.5781], ["N", 0.4957, 0.8302, 0.5782], ["N", 0.5024, 0.3365, 0.5804], ["N", 0.6698, 0.672, 0.5816], ["N", 0.8385, 0.0005, 0.5789], ["N", 0.6652, 0.1652, 0.5821], ["N", 0.8324, 0.4983, 0.5806], ["N", 0.002, 0.8356, 0.5779], ["N", 0.9997, 0.3358, 0.5775], ["Ga", 0.1646, 0.6644, 0.5377], ["Ga", 0.3334, 0.9986, 0.537], ["Ga", 0.1641, 0.1665, 0.5375], ["Ga", 0.3342, 0.5005, 0.5376], ["Ga", 0.4994, 0.8321, 0.5375], ["Ga", 0.5028, 0.3362, 0.538], ["Ga", 0.6671, 0.6677, 0.539], ["Ga", 0.8346, 0.0003, 0.5381], ["Ga", 0.6677, 0.1673, 0.5391], ["Ga", 0.8343, 0.4995, 0.5389], ["Ga", 0.9998, 0.8338, 0.5374], ["Ga", 0.9997, 0.3343, 0.5376], ["N", 0.0, 0.5, 0.5241], ["N", 0.1667, 0.8333, 0.5241], ["N", 0.0, 0.0, 0.5241], ["N", 0.1667, 0.3333, 0.5241], ["N", 0.3333, 0.6667, 0.5241], ["N", 0.3333, 0.1667, 0.5241], ["N", 0.5, 0.5, 0.5241], ["N", 0.6667, 0.8333, 0.5241], ["N", 0.5, 0.0, 0.5241], ["N", 0.6667, 0.3333, 0.5241], ["N", 0.8333, 0.6667, 0.5241], ["N", 0.8333, 0.1667, 0.5241], ["Ga", 0.0, 0.5, 0.4828], ["Ga", 0.1667, 0.8333, 0.4828], ["Ga", 0.0, 0.0, 0.4828], ["Ga", 0.1667, 0.3333, 0.4828], ["Ga", 0.3333, 0.6667, 0.4828], ["Ga", 0.3333, 0.1667, 0.4828], ["Ga", 0.5, 0.5, 0.4828], ["Ga", 0.6667, 0.8333, 0.4828], ["Ga", 0.5, 0.0, 0.4828], ["Ga", 0.6667, 0.3333, 0.4828], ["Ga", 0.8333, 0.6667, 0.4828], ["Ga", 0.8333, 0.1667, 0.4828], ["N", 0.1667, 0.6667, 0.4693], ["N", 0.3333, 1.0, 0.4693], ["N", 0.1667, 0.1667, 0.4693], ["N", 0.3333, 0.5, 0.4693], ["N", 0.5, 0.8333, 0.4693], ["N", 0.5, 0.3333, 0.4693], ["N", 0.6667, 0.6667, 0.4693], ["N", 0.8333, 1.0, 0.4693], ["N", 0.6667, 0.1667, 0.4693], ["N", 0.8333, 0.5, 0.4693], ["N", 0.0, 0.8333, 0.4693], ["N", 1.0, 0.3333, 0.4693], ["Ga", 0.1667, 0.6667, 0.428], ["Ga", 0.3333, 1.0, 0.428], ["Ga", 0.1667, 0.1667, 0.428], ["Ga", 0.3333, 0.5, 0.428], ["Ga", 0.5, 0.8333, 0.428], ["Ga", 0.5, 0.3333, 0.428], ["Ga", 0.6667, 0.6667, 0.428], ["Ga", 0.8333, 1.0, 0.428], ["Ga", 0.6667, 0.1667, 0.428], ["Ga", 0.8333, 0.5, 0.428], ["Ga", 0.0, 0.8333, 0.428], ["Ga", 1.0, 0.3333, 0.428], ["N", 0.0, 0.5, 0.4144], ["N", 0.1667, 0.8333, 0.4144], ["N", 0.0, 0.0, 0.4144], ["N", 0.1667, 0.3333, 0.4144], ["N", 0.3333, 0.6667, 0.4144], ["N", 0.3333, 0.1667, 0.4144], ["N", 0.5, 0.5, 0.4144], ["N", 0.6667, 0.8333, 0.4144], ["N", 0.5, 0.0, 0.4144], ["N", 0.6667, 0.3333, 0.4144], ["N", 0.8333, 0.6667, 0.4144], ["N", 0.8333, 0.1667, 0.4144], ["Ga", 0.0, 0.5, 0.3731], ["Ga", 0.1667, 0.8333, 0.3731], ["Ga", 0.0, 0.0, 0.3731], ["Ga", 0.1667, 0.3333, 0.3731], ["Ga", 0.3333, 0.6667, 0.3731], ["Ga", 0.3333, 0.1667, 0.3731], ["Ga", 0.5, 0.5, 0.3731], ["Ga", 0.6667, 0.8333, 0.3731], ["Ga", 0.5, 0.0, 0.3731], ["Ga", 0.6667, 0.3333, 0.3731], ["Ga", 0.8333, 0.6667, 0.3731], ["Ga", 0.8333, 0.1667, 0.3731], ["N", 0.1667, 0.6667, 0.3596], ["N", 0.3333, 1.0, 0.3596], ["N", 0.1667, 0.1667, 0.3596], ["N", 0.3333, 0.5, 0.3596], ["N", 0.5, 0.8333, 0.3596], ["N", 0.5, 0.3333, 0.3596], ["N", 0.6667, 0.6667, 0.3596], ["N", 0.8333, 1.0, 0.3596], ["N", 0.6667, 0.1667, 0.3596], ["N", 0.8333, 0.5, 0.3596], ["N", 0.0, 0.8333, 0.3596], ["N", 1.0, 0.3333, 0.3596], ["H", 0.3333, 1.0, 0.3381], ["H", 0.1667, 0.1667, 0.3381], ["H", 0.3333, 0.5, 0.3381], ["H", 0.5, 0.8333, 0.3381], ["H", 0.6667, 0.6667, 0.3381], ["H", 0.6667, 0.1667, 0.3381], ["H", 0.8333, 0.5, 0.3381], ["H", 0.0, 0.8333, 0.3381], ["H", 1.0, 0.3333, 0.3381], ["Ga", 0.0001, 0.4984, 0.998], ["Ga", 0.1695, 0.8348, 0.9972], ["Ga", 0.9997, 0.0021, 0.001], ["Ga", 0.1637, 0.3312, 0.0029], ["Ga", 0.3334, 0.6642, 0.9992], ["Ga", 0.3299, 0.1657, 0.998], ["Ga", 0.4993, 0.4992, 0.0048], ["Ga", 0.6685, 0.8352, 0.9993], ["Ga", 0.4956, 0.9938, 0.9985], ["Ga", 0.6811, 0.3354, 0.9983], ["Ga", 0.8347, 0.6673, 0.999], ["Ga", 0.8258, 0.16, 0.0007], ["N", 0.1685, 0.6686, 0.0127], ["N", 0.3331, 0.003, 0.0127], ["N", 0.1677, 0.1675, 0.0147], ["N", 0.3322, 0.4959, 0.015], ["N", 0.5005, 0.8293, 0.013], ["N", 0.5055, 0.3325, 0.0104], ["N", 0.6661, 0.6664, 0.0135], ["N", 0.832, 0.9979, 0.0144], ["N", 0.6598, 0.1616, 0.0137], ["N", 0.839, 0.5056, 0.0135], ["N", 0.0022, 0.8351, 0.012], ["N", 0.9948, 0.329, 0.0135], ["Ga", 0.1668, 0.6674, 0.0538], ["Ga", 0.3332, 1.0, 0.0538], ["Ga", 0.1672, 0.1664, 0.0553], ["Ga", 0.3327, 0.5002, 0.0559], ["Ga", 0.5001, 0.8329, 0.0542], ["Ga", 0.5009, 0.3312, 0.0542], ["Ga", 0.668, 0.6681, 0.055], ["Ga", 0.8332, 0.9999, 0.055], ["Ga", 0.665, 0.1653, 0.0545], ["Ga", 0.8349, 0.5011, 0.0544], ["Ga", 0.0013, 0.8334, 0.0539], ["Ga", 0.9984, 0.3329, 0.0547], ["N", 0.0, 0.5, 0.0684], ["N", 0.1667, 0.8333, 0.0684], ["N", 0.0, 0.0, 0.0684], ["N", 0.1667, 0.3333, 0.0684], ["N", 0.3333, 0.6667, 0.0684], ["N", 0.3333, 0.1667, 0.0684], ["N", 0.5, 0.5, 0.0684], ["N", 0.6667, 0.8333, 0.0684], ["N", 0.5, 0.0, 0.0684], ["N", 0.6667, 0.3333, 0.0684], ["N", 0.8333, 0.6667, 0.0684], ["N", 0.8333, 0.1667, 0.0684], ["Ga", 0.0, 0.5, 0.1097], ["Ga", 0.1667, 0.8333, 0.1097], ["Ga", 0.0, 0.0, 0.1097], ["Ga", 0.1667, 0.3333, 0.1097], ["Ga", 0.3333, 0.6667, 0.1097], ["Ga", 0.3333, 0.1667, 0.1097], ["Ga", 0.5, 0.5, 0.1097], ["Ga", 0.6667, 0.8333, 0.1097], ["Ga", 0.5, 0.0, 0.1097], ["Ga", 0.6667, 0.3333, 0.1097], ["Ga", 0.8333, 0.6667, 0.1097], ["Ga", 0.8333, 0.1667, 0.1097], ["N", 0.1667, 0.6667, 0.1232], ["N", 0.3333, 1.0, 0.1232], ["N", 0.1667, 0.1667, 0.1232], ["N", 0.3333, 0.5, 0.1232], ["N", 0.5, 0.8333, 0.1232], ["N", 0.5, 0.3333, 0.1232], ["N", 0.6667, 0.6667, 0.1232], ["N", 0.8333, 1.0, 0.1232], ["N", 0.6667, 0.1667, 0.1232], ["N", 0.8333, 0.5, 0.1232], ["N", 0.0, 0.8333, 0.1232], ["N", 1.0, 0.3333, 0.1232], ["Ga", 0.1667, 0.6667, 0.1645], ["Ga", 0.3333, 1.0, 0.1645], ["Ga", 0.1667, 0.1667, 0.1645], ["Ga", 0.3333, 0.5, 0.1645], ["Ga", 0.5, 0.8333, 0.1645], ["Ga", 0.5, 0.3333, 0.1645], ["Ga", 0.6667, 0.6667, 0.1645], ["Ga", 0.8333, 1.0, 0.1645], ["Ga", 0.6667, 0.1667, 0.1645], ["Ga", 0.8333, 0.5, 0.1645], ["Ga", 0.0, 0.8333, 0.1645], ["Ga", 1.0, 0.3333, 0.1645], ["N", 0.0, 0.5, 0.1781], ["N", 0.1667, 0.8333, 0.1781], ["N", 0.0, 0.0, 0.1781], ["N", 0.1667, 0.3333, 0.1781], ["N", 0.3333, 0.6667, 0.1781], ["N", 0.3333, 0.1667, 0.1781], ["N", 0.5, 0.5, 0.1781], ["N", 0.6667, 0.8333, 0.1781], ["N", 0.5, 0.0, 0.1781], ["N", 0.6667, 0.3333, 0.1781], ["N", 0.8333, 0.6667, 0.1781], ["N", 0.8333, 0.1667, 0.1781], ["Ga", 0.0, 0.5, 0.2194], ["Ga", 0.1667, 0.8333, 0.2194], ["Ga", 0.0, 0.0, 0.2194], ["Ga", 0.1667, 0.3333, 0.2194], ["Ga", 0.3333, 0.6667, 0.2194], ["Ga", 0.3333, 0.1667, 0.2194], ["Ga", 0.5, 0.5, 0.2194], ["Ga", 0.6667, 0.8333, 0.2194], ["Ga", 0.5, 0.0, 0.2194], ["Ga", 0.6667, 0.3333, 0.2194], ["Ga", 0.8333, 0.6667, 0.2194], ["Ga", 0.8333, 0.1667, 0.2194], ["N", 0.1667, 0.6667, 0.2329], ["N", 0.3333, 1.0, 0.2329], ["N", 0.1667, 0.1667, 0.2329], ["N", 0.3333, 0.5, 0.2329], ["N", 0.5, 0.8333, 0.2329], ["N", 0.5, 0.3333, 0.2329], ["N", 0.6667, 0.6667, 0.2329], ["N", 0.8333, 1.0, 0.2329], ["N", 0.6667, 0.1667, 0.2329], ["N", 0.8333, 0.5, 0.2329], ["N", 0.0, 0.8333, 0.2329], ["N", 1.0, 0.3333, 0.2329], ["H", 0.3333, 1.0, 0.2544], ["H", 0.1667, 0.1667, 0.2544], ["H", 0.3333, 0.5, 0.2544], ["H", 0.5, 0.8333, 0.2544], ["H", 0.6667, 0.6667, 0.2544], ["H", 0.6667, 0.1667, 0.2544], ["H", 0.8333, 0.5, 0.2544], ["H", 0.0, 0.8333, 0.2544], ["H", 1.0, 0.3333, 0.2544], ["O", 0.1749, 0.8343, 0.6325], ["Si", 0.3613, 0.2408, 0.6899], ["O", 0.9772, 0.7566, 0.8108], ["O", 0.8625, 0.8863, 0.7842], ["O", 0.706, 0.8402, 0.9609], ["O", 0.6305, 0.387, 0.8055], ["Er", 0.2224, 0.8375, 0.7892], ["O", 0.7938, 0.8067, 0.9148], ["O", 0.776, 0.1215, 0.9631], ["O", 0.6795, 0.8214, 0.8664], ["Er", 0.8552, 0.0368, 0.9292], ["Si", 0.1568, 0.1818, 0.9485], ["O", 0.4606, 0.942, 0.9617], ["O", 0.161, 0.2055, 0.7988], ["O", 0.5001, 0.5415, 0.8032], ["Si", 0.5428, 0.7881, 0.6968], ["Si", 0.5227, 0.5415, 0.6657], ["O", 0.4584, 0.1935, 0.6713], ["Er", 0.4046, 0.6621, 0.7873], ["O", 0.2359, 0.6944, 0.7564], ["Si", 0.2898, 0.6403, 0.8995], ["O", 0.3597, 0.1979, 0.7237], ["O", 0.9802, 0.5954, 0.8505], ["O", 0.253, 0.4776, 0.7604], ["O", 0.0147, 0.7668, 0.7586], ["O", 0.2888, 0.7771, 0.678], ["O", 0.4803, 0.503, 0.6328], ["O", 0.8203, 0.0104, 0.7426], ["O", 0.9442, 0.8728, 0.7235], ["O", 0.5979, 0.7833, 0.7677], ["Si", 0.7809, 0.2493, 0.9426], ["O", 0.4405, 0.862, 0.8046], ["O", 0.6673, 0.3688, 0.6349], ["O", 0.4288, 0.78, 0.7193], ["O", 0.9033, 0.1843, 0.6293], ["O", 0.0728, 0.4154, 0.8517], ["O", 0.0536, 0.4967, 0.9618], ["Si", 0.1182, 0.5755, 0.8444], ["O", 0.3911, 0.3733, 0.9017], ["Si", 0.3278, 0.8885, 0.9407], ["Si", 0.902, 0.6783, 0.8404], ["O", 0.1668, 0.5642, 0.7126], ["O", 0.9006, 0.259, 0.9214], ["O", 0.6033, 0.2302, 0.7421], ["Er", 0.0532, 0.2629, 0.8792], ["O", 0.5982, 0.9787, 0.8963], ["Si", 0.1468, 0.5264, 0.7469], ["O", 0.9011, 0.6042, 0.7145], ["O", 0.1577, 0.1589, 0.8554], ["O", 0.2887, 0.6672, 0.6284], ["Si", 0.0292, 0.8373, 0.6457], ["Si", 0.2081, 0.138, 0.823], ["O", 0.9837, 0.4545, 0.6349], ["Si", 0.6945, 0.9749, 0.8697], ["Si", 0.5359, 0.0868, 0.9018], ["Si", 0.8448, 0.9358, 0.7155], ["O", 0.6367, 0.1948, 0.9256], ["O", 0.5412, 0.1268, 0.8088], ["Si", 0.4912, 0.2383, 0.8061], ["O", 0.1906, 0.8555, 0.959], ["Er", 0.8037, 0.3937, 0.7332], ["O", 0.1099, 0.2339, 0.7249], ["O", 0.2326, 0.6637, 0.8704], ["Si", 0.2635, 0.7367, 0.7139], ["Si", 0.4986, 0.5355, 0.9054], ["O", 0.6483, 0.0188, 0.8419], ["Si", 0.643, 0.5402, 0.8043], ["Si", 0.6027, 0.9819, 0.6484], ["Si", 0.4397, 0.1485, 0.7481], ["Si", 0.0106, 0.7717, 0.7194], ["Si", 0.0253, 0.3297, 0.643], ["O", 0.9061, 0.6947, 0.6297], ["O", 0.1693, 0.3333, 0.9612], ["O", 0.0113, 0.0582, 0.9635], ["O", 0.5665, 0.5809, 0.9378], ["O", 0.4339, 0.6353, 0.8972], ["O", 0.3268, 0.6019, 0.9633], ["O", 0.0364, 0.9718, 0.6314], ["O", 0.2918, 0.1797, 0.9603], ["O", 0.4796, 0.6563, 0.6756], ["O", 0.816, 0.6732, 0.9611], ["Er", 0.2419, 0.2804, 0.7593], ["O", 0.5837, 0.9312, 0.6798], ["O", 0.6581, 0.1465, 0.6488], ["O", 0.6687, 0.9173, 0.6277], ["O", 0.5172, 0.1631, 0.8753], ["O", 0.4325, 0.407, 0.6866], ["O", 0.041, 0.3036, 0.676], ["O", 0.0075, 0.7924, 0.6781], ["O", 0.638, 0.5828, 0.8863], ["O", 0.1045, 0.1613, 0.9165], ["O", 0.1906, 0.6418, 0.8148], ["O", 0.1721, 0.3666, 0.6285], ["Si", 0.743, 0.9231, 0.7714], ["O", 0.9022, 0.7734, 0.8676], ["Si", 0.0713, 0.1914, 0.6928], ["O", 0.2998, 0.7536, 0.9222], ["Si", 0.7551, 0.7445, 0.8809], ["O", 0.7326, 0.3472, 0.6869], ["O", 0.1757, 0.8202, 0.717], ["O", 0.4436, 0.9352, 0.633], ["O", 0.1843, 0.4845, 0.9147], ["O", 0.854, 0.0707, 0.8812], ["Si", 0.7187, 0.7169, 0.9441], ["Er", 0.3445, 0.1921, 0.879], ["Er", 0.8472, 0.5586, 0.6687], ["O", 0.736, 0.607, 0.8335], ["O", 0.3753, 0.0099, 0.9158], ["O", 0.3579, 0.9907, 0.757], ["O", 0.9849, 0.4262, 0.7535], ["O", 0.7517, 0.6154, 0.7777], ["O", 0.2004, 0.1717, 0.6791], ["O", 0.7148, 0.03, 0.7907], ["Si", 0.6227, 0.2602, 0.662], ["O", 0.4122, 0.2306, 0.7758], ["O", 0.7783, 0.3577, 0.9653], ["Si", 0.1811, 0.4863, 0.9492], ["O", 0.6838, 0.5935, 0.6705], ["Si", 0.5831, 0.0058, 0.8101], ["Si", 0.2958, 0.7939, 0.6455], ["Si", 0.8991, 0.7617, 0.7809], ["O", 0.6894, 0.8093, 0.708], ["O", 0.2037, 0.9951, 0.8154], ["O", 0.3859, 0.2363, 0.8315], ["O", 0.9224, 0.0445, 0.6899]]}, "definitions": "The barrier for holes is the channel's valence edge less the insulator's, and that for electrons is the insulator's conduction edge less the channel's. By our own rule, the glass's valence edge passes over one filled level for every 20 anions, which in oxides usually puts it 0.2 to 0.7 eV under the highest, and with nitrogen can put it further. Its conduction edge passes over up to as many empty levels that are spread over fewer than ten atoms.", "run_times": ["r²SCAN and HSE06 on the channel's crystal in our DFT code (4 atoms): 11 s on 16 vCPUs (Intel Xeon).", "melt, quench and vibrations of the glass with PET-MAD, 6 runs (116 atoms): 2,197 to 2,399 s each on 4 vCPUs (AMD EPYC).", "r²SCAN relaxation of the glass in our DFT code, 6 runs (116 atoms): 163 to 704 s each on 16 vCPUs (AMD EPYC, Intel Xeon).", "levels of the glass in our DFT code, once with HSE06 and twice with dielectric-dependent PBE0, 6 runs (116 atoms): 194 to 747 s each on 16 vCPUs (AMD EPYC, Intel Xeon).", "melt and quench of the insulator on the channel with PET-MAD, 10 runs (293 atoms): 1,230 to 1,949 s each on 16 vCPUs (AMD EPYC).", "r²SCAN relaxation of the stack in our DFT code, 10 runs (383 atoms): 354 to 1,063 s each on 16 vCPUs (AMD EPYC, Intel Xeon)."]}